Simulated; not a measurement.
{"formula": "Na2LiCrH6", "space_group": "Fm-3m", "property": "electric field gradients and quadrupole couplings", "method": {"name": "r²SCAN", "program": "dft", "known_error": "In our tests on 74 crystals, none a known magnet or with a U, 83 quadrupole couplings lay typically 10% from the measured ones, but small ones can be far off, and in four salts with nearly degenerate d orbitals Fe's Mössbauer splittings were mostly 1.6 to 3 times too large."}, "notes": ["The gradients are for atoms at rest. Vzz is the tensor's principal value of largest size. A coupling is the size of eQVzz/h, for the isotope's tabulated quadrupole moment Q (Stone, IAEA, INDC(NDS)-0833, 2021).", "The gradients are those of the magnetic state, whose order, uneven filling of the orbitals or slight distortion can give a site a gradient or an asymmetry that the structure's symmetry forbids. Where it makes a site's atoms differ, the largest is given. An NQR line leaves out the hyperfine field of that order, which would split it.", "Our tests had no ²H.", "The remaining notes are on the crystal's structure and ground state.", "r²SCAN can choose the wrong magnetic order, or give one to a crystal that really has none."], "caution": "The crystal's structure or ground state is in some doubt; see the notes after the results.", "values": {"sites": {"Na": {"Vzz_1e21_V_per_m2": 0.0}, "Li": {"Vzz_1e21_V_per_m2": 0.0}, "Cr": {"Vzz_1e21_V_per_m2": -0.014, "asymmetry": 0.0, "isotope": "53Cr", "quadrupole_coupling_size_MHz": 0.049, "highest_NQR_line_MHz": 0.025}, "H": {"Vzz_1e21_V_per_m2": 0.86, "asymmetry": 0.0, "Vzz_axis": "along ⟨100⟩ (towards a neighbouring Cr)", "isotope": "2H", "quadrupole_coupling_size_MHz": 0.059, "highest_NQR_line_MHz": 0.044}}}, "structure": {"cell": {"a": 7.31}, "sites": [["Na", "8c", 0.25, 0.25, 0.25], ["Li", "4a", 0, 0, 0], ["Cr", "4b", 0.5, 0.5, 0.5], ["H", "24e", 0.265, 0, 0]], "relaxed_in": "r²SCAN", "starting_structure": "a calculated one from the Alexandria database"}, "ground_state": {"method": "r²SCAN", "program": "dft", "energy_above_hull_meV_per_atom": 0, "magnetic_order": "antiferromagnetic"}, "notes_on_the_results": {"notes": ["Among the atoms of H, Vzz lies along 3 different directions.", "The remaining notes are on the crystal's structure and ground state.", "Without a U, the gap in r²SCAN of a compound with moments on an open d shell can be several times too narrow."]}, "run_times": {"this_property": ["r²SCAN single point with electric field gradients (40 atoms, 128 k-points, spin-polarised): 14 s on 16 vCPUs (Intel Xeon)."]}}